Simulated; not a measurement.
{"series": "Core levels of the products of the adsorption of the monoaminosilanes on Ir(111), with a quarter layer of O in fcc hollows (2×2)", "what_changes": "the amino group", "about": "These values are gathered from the members' own records, and the series may have further members that aren't given here. A pair of members is compared in the methods that have both. The methods disagree on it if two put it in opposite orders, each by more than any stated margin, and it's otherwise too close to tell if one is within that margin. Signs are counted likewise. A percentage is null where the mean size is within the margin. Agreement between methods doesn't show that they're right.", "quantities": [{"quantity": "Si 2p3/2 binding energy from the Fermi level, in eV", "methods_and_checks": ["Plane-wave PAW DFT in VASP 6.6.1, as the difference of total energies with and without a core hole, corrected on a surface for the hole's periodic images. Each functional takes the same structure, which r²SCAN+rVV10 in our DFT code relaxed, mostly from a learned potential's proposal. Each element's binding energies are tied to one measured line, so the functionals' agreement on their size shows little, and it's their changes between members that test them. The runs have a frozen core, and on our test molecules r²SCAN's 2p shifts of Al, Si, P and S were on average 6 to 7% larger than all-electron PySCF's, by up to 0.6 eV, and some metals' were off by as large a share or more. A small shift whose initial- and final-state parts nearly cancel can be off by a larger one. A member with unlike atoms of an element gives the sort that its note names. Unless the quantity names an element, that atom can be of another element from one member to the next, as the one that binds comes first. Outside metals each face has its own zero, its vacuum level, so a change of binding energy between faces includes that of their potentials, and spectra wouldn't show it as it stands. Members can differ in their site and coverage, and their own records have the known errors."], "members": [{"member": "SiH3(NMe2)", "note": "2p3/2 of Si in C2H7NSi, bonded to H and N, and to O and Ir of the surface; its sort is unchecked against measurements", "r²SCAN": 100.25, "RPBE": 100.29, "PBEsol": 100.26}, {"member": "SiH3(NEt2)", "note": "2p3/2 of Si in C4H11NSi, bonded to H and N, and to O and Ir of the surface; its sort is unchecked against measurements", "r²SCAN": 100.15, "RPBE": 100.2, "PBEsol": 100.19}, {"member": "SiH3(NiPr2)", "note": "2p3/2 of Si in C6H14NSi, bonded to N, and to O and 2 Ir of the surface; its sort is unchecked against measurements", "r²SCAN": 100.53, "RPBE": 100.53, "PBEsol": 100.52}, {"member": "SiH3(NSi2H6)", "note": "2p3/2 of Si in H4NSi3, bonded to H and N, and to 2 Ir of the surface; its sort is unchecked against measurements", "r²SCAN": 100.54, "RPBE": 100.53, "PBEsol": 100.54}], "agreement": {"margin": 0.1, "all methods": {"on_each_member's_sign": {"agree": 4, "disagree": 0}, "on_each_pair's_order": {"agree": 4, "disagree": 0, "too_close_to_tell": 2}}, "RPBE against r²SCAN": {"on_each_member's_sign": {"agree": 4, "disagree": 0}, "on_each_pair's_order": {"agree": 4, "disagree": 0, "too_close_to_tell": 2}, "mean_difference": 0.02, "mean_absolute_difference_as_percent_of_the_mean_size": 0.0, "mean_absolute_difference_in_changes_between_members_as_percent_of_their_mean_size": 15.2}, "PBEsol against r²SCAN": {"on_each_member's_sign": {"agree": 4, "disagree": 0}, "on_each_pair's_order": {"agree": 4, "disagree": 0, "too_close_to_tell": 2}, "mean_difference": 0.01, "mean_absolute_difference_as_percent_of_the_mean_size": 0.0, "mean_absolute_difference_in_changes_between_members_as_percent_of_their_mean_size": 11.0}}}, {"quantity": "shift of the named atom's line from the free molecule's, in eV", "methods_and_checks": ["Plane-wave PAW DFT in VASP 6.6.1, as the difference of total energies with and without a core hole, corrected on a surface for the hole's periodic images. Each functional takes the same structure, which r²SCAN+rVV10 in our DFT code relaxed, mostly from a learned potential's proposal. Each element's binding energies are tied to one measured line, so the functionals' agreement on their size shows little, and it's their changes between members that test them. The runs have a frozen core, and on our test molecules r²SCAN's 2p shifts of Al, Si, P and S were on average 6 to 7% larger than all-electron PySCF's, by up to 0.6 eV, and some metals' were off by as large a share or more. A small shift whose initial- and final-state parts nearly cancel can be off by a larger one. A member with unlike atoms of an element gives the sort that its note names. Unless the quantity names an element, that atom can be of another element from one member to the next, as the one that binds comes first. Outside metals each face has its own zero, its vacuum level, so a change of binding energy between faces includes that of their potentials, and spectra wouldn't show it as it stands. Members can differ in their site and coverage, and their own records have the known errors."], "members": [{"member": "SiH3(NMe2)", "note": "2p3/2 of Si in C2H7NSi, bonded to H and N, and to O and Ir of the surface; counted from free SiH3(NMe2)'s Si bonded to 3 H and N; its sort is unchecked against measurements", "r²SCAN": -0.75, "RPBE": -0.9, "PBEsol": -0.69}, {"member": "SiH3(NEt2)", "note": "2p3/2 of Si in C4H11NSi, bonded to H and N, and to O and Ir of the surface; counted from free SiH3(NEt2)'s Si bonded to 3 H and N; its sort is unchecked against measurements", "r²SCAN": -0.68, "RPBE": -0.82, "PBEsol": -0.6}, {"member": "SiH3(NiPr2)", "note": "2p3/2 of Si in C6H14NSi, bonded to N, and to O and 2 Ir of the surface; counted from free SiH3(NiPr2)'s Si bonded to 3 H and N; its sort is unchecked against measurements", "r²SCAN": -0.17, "RPBE": -0.35, "PBEsol": -0.13}, {"member": "SiH3(NSi2H6)", "note": "2p3/2 of Si in H4NSi3, bonded to H and N, and to 2 Ir of the surface; counted from free SiH3(NSi2H6)'s Si bonded to 3 H and N; its sort is unchecked against measurements", "r²SCAN": -0.91, "RPBE": -1.09, "PBEsol": -0.83}], "agreement": {"margin": 0.1, "all methods": {"on_each_member's_sign": {"agree": 4, "disagree": 0}, "on_each_pair's_order": {"agree": 5, "disagree": 0, "too_close_to_tell": 1}}, "RPBE against r²SCAN": {"on_each_member's_sign": {"agree": 4, "disagree": 0}, "on_each_pair's_order": {"agree": 5, "disagree": 0, "too_close_to_tell": 1}, "mean_difference": -0.162, "mean_absolute_difference_as_percent_of_the_mean_size": 25.9, "mean_absolute_difference_in_changes_between_members_as_percent_of_their_mean_size": 6.6}, "PBEsol against r²SCAN": {"on_each_member's_sign": {"agree": 4, "disagree": 0}, "on_each_pair's_order": {"agree": 5, "disagree": 0, "too_close_to_tell": 1}, "mean_difference": 0.065, "mean_absolute_difference_as_percent_of_the_mean_size": 10.4, "mean_absolute_difference_in_changes_between_members_as_percent_of_their_mean_size": 6.1}}}, {"quantity": "N 1s binding energy from the Fermi level, in eV", "methods_and_checks": ["Plane-wave PAW DFT in VASP 6.6.1, as the difference of total energies with and without a core hole, corrected on a surface for the hole's periodic images. Each functional takes the same structure, which r²SCAN+rVV10 in our DFT code relaxed, mostly from a learned potential's proposal. Each element's binding energies are tied to one measured line, so the functionals' agreement on their size shows little, and it's their changes between members that test them. The runs have a frozen core, and on our test molecules r²SCAN's 2p shifts of Al, Si, P and S were on average 6 to 7% larger than all-electron PySCF's, by up to 0.6 eV, and some metals' were off by as large a share or more. A small shift whose initial- and final-state parts nearly cancel can be off by a larger one. A member with unlike atoms of an element gives the sort that its note names. Unless the quantity names an element, that atom can be of another element from one member to the next, as the one that binds comes first. Outside metals each face has its own zero, its vacuum level, so a change of binding energy between faces includes that of their potentials, and spectra wouldn't show it as it stands. Members can differ in their site and coverage, and their own records have the known errors."], "members": [{"member": "SiH3(NMe2)", "note": "1s of N in C2H7NSi, bonded to 2 C and Si, and to Ir of the surface; its sort is unchecked against measurements", "r²SCAN": 398.61, "RPBE": 398.69, "PBEsol": 398.81}, {"member": "SiH3(NEt2)", "note": "1s of N in C4H11NSi, bonded to 2 C and Si, and to Ir of the surface; its sort is unchecked against measurements", "r²SCAN": 398.38, "RPBE": 398.46, "PBEsol": 398.6}, {"member": "SiH3(NiPr2)", "note": "1s of N in C6H14NSi, bonded to 2 C and Si; its sort is unchecked against measurements", "r²SCAN": 397.34, "RPBE": 397.45, "PBEsol": 397.55}, {"member": "SiH3(NSi2H6)", "note": "1s of N in H4NSi3, bonded to 3 Si, and to Ir of the surface; its sort is unchecked against measurements", "r²SCAN": 397.36, "RPBE": 397.42, "PBEsol": 397.6}], "agreement": {"margin": 0.1, "all methods": {"on_each_member's_sign": {"agree": 4, "disagree": 0}, "on_each_pair's_order": {"agree": 5, "disagree": 0, "too_close_to_tell": 1}}, "RPBE against r²SCAN": {"on_each_member's_sign": {"agree": 4, "disagree": 0}, "on_each_pair's_order": {"agree": 5, "disagree": 0, "too_close_to_tell": 1}, "mean_difference": 0.0825, "mean_absolute_difference_as_percent_of_the_mean_size": 0.0, "mean_absolute_difference_in_changes_between_members_as_percent_of_their_mean_size": 3.1}, "PBEsol against r²SCAN": {"on_each_member's_sign": {"agree": 4, "disagree": 0}, "on_each_pair's_order": {"agree": 5, "disagree": 0, "too_close_to_tell": 1}, "mean_difference": 0.218, "mean_absolute_difference_as_percent_of_the_mean_size": 0.1, "mean_absolute_difference_in_changes_between_members_as_percent_of_their_mean_size": 2.7}}}, {"quantity": "C 1s binding energy from the Fermi level, in eV", "methods_and_checks": ["Plane-wave PAW DFT in VASP 6.6.1, as the difference of total energies with and without a core hole, corrected on a surface for the hole's periodic images. Each functional takes the same structure, which r²SCAN+rVV10 in our DFT code relaxed, mostly from a learned potential's proposal. Each element's binding energies are tied to one measured line, so the functionals' agreement on their size shows little, and it's their changes between members that test them. The runs have a frozen core, and on our test molecules r²SCAN's 2p shifts of Al, Si, P and S were on average 6 to 7% larger than all-electron PySCF's, by up to 0.6 eV, and some metals' were off by as large a share or more. A small shift whose initial- and final-state parts nearly cancel can be off by a larger one. A member with unlike atoms of an element gives the sort that its note names. Unless the quantity names an element, that atom can be of another element from one member to the next, as the one that binds comes first. Outside metals each face has its own zero, its vacuum level, so a change of binding energy between faces includes that of their potentials, and spectra wouldn't show it as it stands. Members can differ in their site and coverage, and their own records have the known errors."], "members": [{"member": "SiH3(NMe2)", "note": "1s of C in C2H7NSi, bonded to 3 H and N; its sort is unchecked against measurements", "r²SCAN": 284.88, "RPBE": 284.93, "PBEsol": 284.85}, {"member": "SiH3(NEt2)", "note": "1s of C in C4H11NSi, bonded to 2 H, N and C; its sort is unchecked against measurements", "r²SCAN": 284.93, "RPBE": 284.97, "PBEsol": 284.96}, {"member": "SiH3(NiPr2)", "note": "1s of C in C6H14NSi, bonded to H, N and 2 C; its sort is unchecked against measurements", "r²SCAN": 284.63, "RPBE": 284.71, "PBEsol": 284.72}], "agreement": {"margin": 0.1, "all methods": {"on_each_member's_sign": {"agree": 3, "disagree": 0}, "on_each_pair's_order": {"agree": 2, "disagree": 0, "too_close_to_tell": 1}}, "RPBE against r²SCAN": {"on_each_member's_sign": {"agree": 3, "disagree": 0}, "on_each_pair's_order": {"agree": 2, "disagree": 0, "too_close_to_tell": 1}, "mean_difference": 0.0567, "mean_absolute_difference_as_percent_of_the_mean_size": 0.0, "mean_absolute_difference_in_changes_between_members_as_percent_of_their_mean_size": 13.3}, "PBEsol against r²SCAN": {"on_each_member's_sign": {"agree": 3, "disagree": 0}, "on_each_pair's_order": {"agree": 2, "disagree": 0, "too_close_to_tell": 1}, "mean_difference": 0.03, "mean_absolute_difference_as_percent_of_the_mean_size": 0.0, "mean_absolute_difference_in_changes_between_members_as_percent_of_their_mean_size": 40.0}}}, {"quantity": "shift from the substrate's own line, of a surface atom that the species has changed, in eV", "methods_and_checks": ["Plane-wave PAW DFT in VASP 6.6.1, as the difference of total energies with and without a core hole, corrected on a surface for the hole's periodic images. Each functional takes the same structure, which r²SCAN+rVV10 in our DFT code relaxed, mostly from a learned potential's proposal. Each element's binding energies are tied to one measured line, so the functionals' agreement on their size shows little, and it's their changes between members that test them. The runs have a frozen core, and on our test molecules r²SCAN's 2p shifts of Al, Si, P and S were on average 6 to 7% larger than all-electron PySCF's, by up to 0.6 eV, and some metals' were off by as large a share or more. A small shift whose initial- and final-state parts nearly cancel can be off by a larger one. A member with unlike atoms of an element gives the sort that its note names. Unless the quantity names an element, that atom can be of another element from one member to the next, as the one that binds comes first. Outside metals each face has its own zero, its vacuum level, so a change of binding energy between faces includes that of their potentials, and spectra wouldn't show it as it stands. Members can differ in their site and coverage, and their own records have the known errors."], "members": [{"member": "SiH3(NMe2)", "note": "4f7/2 of surface Ir bonded to 9 Ir, and to N of the species; its sort is unchecked against measurements", "r²SCAN": -0.04, "RPBE": -0.05, "PBEsol": -0.05}, {"member": "SiH3(NEt2)", "note": "4f7/2 of surface Ir bonded to 9 Ir, and to N of the species; its sort is unchecked against measurements", "r²SCAN": -0.1, "RPBE": -0.11, "PBEsol": -0.11}, {"member": "SiH3(NiPr2)", "note": "4f7/2 of surface Ir bonded to H and 9 Ir, and to Si of the species; its sort is unchecked against measurements", "r²SCAN": -0.16, "RPBE": -0.18, "PBEsol": -0.21}, {"member": "SiH3(NSi2H6)", "note": "4f7/2 of surface Ir bonded to H and 9 Ir, and to Si of the species; its sort is unchecked against measurements", "r²SCAN": -0.07, "RPBE": -0.1, "PBEsol": -0.13}], "agreement": {"margin": 0.1, "all methods": {"on_each_member's_sign": {"agree": 1, "disagree": 0, "too_close_to_tell": 3}, "on_each_pair's_order": {"agree": 1, "disagree": 0, "too_close_to_tell": 5}}, "RPBE against r²SCAN": {"on_each_member's_sign": {"agree": 1, "disagree": 0, "too_close_to_tell": 3}, "on_each_pair's_order": {"agree": 1, "disagree": 0, "too_close_to_tell": 5}, "mean_difference": -0.0175, "mean_absolute_difference_as_percent_of_the_mean_size": null, "mean_absolute_difference_in_changes_between_members_as_percent_of_their_mean_size": null}, "PBEsol against r²SCAN": {"on_each_member's_sign": {"agree": 1, "disagree": 0, "too_close_to_tell": 3}, "on_each_pair's_order": {"agree": 1, "disagree": 0, "too_close_to_tell": 5}, "mean_difference": -0.0325, "mean_absolute_difference_as_percent_of_the_mean_size": null, "mean_absolute_difference_in_changes_between_members_as_percent_of_their_mean_size": null}}}]}